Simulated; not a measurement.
{"step": "SiH3Br* → SiH3* + Br*", "face": "tetragonal WSi₂(112)", "about": "Part of a network of reactions for the thermal atomic layer deposition of WSi2 on itself. The slab was cut from the crystal at rev-vdW-DF2's lattice (a = 3.226, c = 7.858 Å), and is 8.4 Å thick, with its lowest 57% of atoms held and Si outermost. In rev-vdW-DF2 it had the lowest surface energy of 19 endings of 9 low-index faces that aren't polar, each in its smallest cell, at chemical potentials midway between those of the film's equilibria with its two neighbouring solids. In rev-vdW-DF2's tests of this slab with Cl, CO and an adatom, a finer k-mesh than the energies' moved an energy of adsorption by up to 0.005 eV (0.3%), a wider cell (where the site was the same) by 0.04 eV (2.4%), and more held layers by 0.09 eV (5.5%), where the percentages are of those energies' mean size. Its outer atoms shift off their symmetric places, in patterns that lie within 0.02 eV a cell of one another. The film is taken to be this form of the crystal, though it may grow in another, or be amorphous.", "method": "Plane-wave PAW DFT in our DFT code. rev-vdW-DF2 made the structures and vibrations, from starts that learned potentials proposed, and r²SCAN+rVV10, optB88-vdW and RPBE are single points on those structures. optB88-vdW is close kin to rev-vdW-DF2, so their agreement shows little, and RPBE has no dispersion, so it binds large fragments too weakly. A star marks what is adsorbed. Each fragment is alone in its cell on a clean face, where a film that grows is crowded and rough. Energies are electronic, with no zero-point energy unless they say so. The slab is W24Si60, with its lowest 48 atoms held, in a cell of 1.24 nm² by 27.5 Å, with a dipole correction. Its k-mesh is 2×2 shifted for structures and 3×3 for energies, which are extrapolated from a Gaussian smearing of 0.2 eV. Each energy had a search for lower electronic states. rev-vdW-DF2's also tested for a magnet, and the other methods have spin only where it found one. Wavenumbers are with the slab held still, so by the reduced mass the stretch of a bond to one of its atoms is too low, by up to about half where that atom is much the lighter. Reactants and products are each at their lowest found, and apart, from runs that aren't among those timed here. For a metal complex that any cycle doses, a whole silane, H2, O2, O3 and N2O, that is only among the forms in which it lands from the gas. Free molecules and solids were relaxed in rev-vdW-DF2 too, in cells and meshes of their own, and each method has one cutoff for them and the slab. Atoms count as bonded within 1.22 times the sum of their covalent radii plus 0.1 Å, and hollows of different stacking aren't told apart.", "search": "The learned potential PET-MAD began 18 scans and 40 guesses with the bonds half made, and refined the lowest, which it also tried at 24 other places. Another learned potential climbed from 32 copies of the lowest tops. DFT tried 3 of the lowest paths, and a lower one may exist. Moves between sites and conformers are taken to be faster than the step. One calculator jumped between all these structures, which is the likely cause of any warning on its trajectory's energy.", "known_errors": ["Against 15 barriers of small molecules on Ru, Rh, Ir and NiAl, derived from measurements (three are those of functionals that match molecular beams, one of them RPBE), the mean absolute error was 0.41 eV (46% of the mean size) in rev-vdW-DF2, 0.50 (55%) in r²SCAN+rVV10, 0.35 (39%) in optB88-vdW and 0.16 (18%) in RPBE. On average rev-vdW-DF2 put the 7 from the gas 0.56 eV (77%) too low, the 5 splittings on the surface 0.29 eV (31%) too low and the 3 recombinations 0.28 eV (22%) too high. In rev-vdW-DF2, 29 differences between them of over 0.2 eV (0.87 on average) were 58% off, and 86% had the right sign. So rev-vdW-DF2 missed our pass mark (0.2 eV and 25%, with differences under 50% off and 85% right in sign). RPBE met it. Trends between faces are barely tested. No measured case had a halogen, a precursor or a large ligand, or was on Mo or a silicide.", "A random 162 steps were searched again on PET-MAD alone, about three times as hard and from another seed. In rev-vdW-DF2 its top was over 0.1 eV lower (about 14% of a typical barrier) in 24, and that much higher in 11. Only 10 of the lower ones were converged saddles that lead to the products, and those were at most 0.5 eV lower.", "As a test of the program alone, VASP made r²SCAN+rVV10 single points on the same structures for 1099 steps of smaller fragments without spin. Its barriers differed from our DFT code's by a mean 0.004 eV (0.6% of their mean size), and by at most 0.03."], "outcome": "The top is a saddle that was converged on DFT's forces, with a negative curvature along its mode. DFT relaxations from its two sides gave the structures before and after it. Those could stop at 0.05 eV/Å, so either may be a shelf and no true minimum.", "top_above_the_reactants_eV": {"rev-vdW-DF2": 0.18, "r²SCAN+rVV10": 0.25, "optB88-vdW": 0.24, "RPBE": 0.32, "range": "0.14 eV, 57% of their mean size (0.07 eV without RPBE)"}, "top_above_the_free_molecule_eV": {"rev-vdW-DF2": -0.21, "r²SCAN+rVV10": -0.17, "optB88-vdW": -0.21, "RPBE": 0.46, "range": "0.67 eV, 255% of their mean size (0.04 eV without RPBE)", "signs": "differ, but only by RPBE's"}, "reaction_energy_eV": {"rev-vdW-DF2": -1.3, "r²SCAN+rVV10": -1.44, "optB88-vdW": -1.29, "RPBE": -1.35, "range": "0.15 eV, 11% of their mean size (0.15 eV without RPBE)", "signs": "agree"}, "rates": {"about": "By transition-state theory, at kT/h over the highest in free energy of the top and the two sides, with no tunnelling, diffusion or count of equivalent paths. Where two fragments meet, a constant is per site, and is to be multiplied by both coverages. The adsorbate's atoms vibrate harmonically on a rigid slab, with imaginary modes and those under 50 cm⁻¹ raised to that, which understates the entropy of what is loosely bound.", "°C": [200, 300, 400], "forward": {"rev-vdW-DF2_zero_point_change_to_the_top_eV": -0.02, "rev-vdW-DF2_prefactor_over_the_top_at_300_°C_per_s": "4.4e+11", "log10_rate_constant_per_s": {"rev-vdW-DF2": [9.9, 10.2, 10.5], "r²SCAN+rVV10": [9.2, 9.7, 10.0], "optB88-vdW": [9.4, 9.8, 10.1], "RPBE": [8.5, 9.0, 9.4], "range": [1.4, 1.2, 1.1], "range_without_RPBE": [0.7, 0.5, 0.5]}}, "backward": {"rev-vdW-DF2_zero_point_change_to_the_top_eV": 0.0, "rev-vdW-DF2_prefactor_over_the_top_at_300_°C_per_s": "6.1e+11", "log10_rate_constant_per_s": {"rev-vdW-DF2": [-4.0, -1.3, 0.7], "r²SCAN+rVV10": [-6.2, -3.1, -0.9], "optB88-vdW": [-4.5, -1.7, 0.3], "RPBE": [-6.0, -2.9, -0.8], "range": [2.2, 1.8, 1.6], "range_without_RPBE": [2.2, 1.8, 1.6]}}, "from_the_gas": {"about": "Of an ideal gas that is trapped at every collision, and then either leaves or takes this step, on 15 sites a nm².", "collisions_per_site_and_s_at_10_Pa": [7700.0, 7000.0, 6400.0], "log10_chance_per_collision": {"rev-vdW-DF2": [-1.7, -1.9, -2.0], "r²SCAN+rVV10": [-2.2, -2.3, -2.4], "optB88-vdW": [-1.7, -1.9, -2.0], "RPBE": [-8.9, -7.9, -7.1], "range": [7.2, 6.0, 5.1], "range_without_RPBE": [0.5, 0.4, 0.4]}}}, "in_rev-vdW-DF2": {"apart": {"SiH3Br*": "no bond to the slab", "Br*": "Br to 1 Si", "SiH3*": "Si to 1 Si"}, "along_the_path": {"before": {"eV_against_the_top_on_the_structures_mesh": -0.18, "parting_Si1–Br5_Å": 2.26, "bonded": "no bond to the slab"}, "top": {"eV_against_the_top_on_the_structures_mesh": 0.0, "parting_Si1–Br5_Å": 2.42, "bonded": "Br to 1 Si"}, "after": {"eV_against_the_top_on_the_structures_mesh": -1.45, "parting_Si1–Br5_Å": 4.52, "bonded": "Si to 1 Si; Br to 1 Si"}}, "at_the_top": {"bonds_to_the_slab_Å": {"Br5–Si(s)": [2.68]}, "own_bonds_Å": {"Si1–H2": 1.49, "Si1–H3": 1.49, "Si1–H4": 1.49, "Si1–Br5": 2.42}, "bader_charge_e": -0.08, "bader_charges_e": {"Si1": 2.41, "H2": -0.64, "H3": -0.64, "H4": -0.64, "Br5": -0.57}, "work_function_eV": {"clean": 4.63, "with_it": 4.49}, "largest_move_of_a_slab_atom_Å": 0.41, "wavenumbers_cm-1": "128i 39 56 95 117 210 324 553 652 701 738 930 2070 2161 2172", "structure_Å": "Si1 0.00 0.00 2.36; H2 0.73 0.90 1.43; H3 0.63 -0.03 3.71; H4 -0.84 -1.20 2.13; Br5 -1.87 1.51 2.64; Si(s) -1.99 1.72 -0.03"}}, "notes": ["SiH3Br* is taken as it lands from the gas, with no full bond from its Si to the slab. A form with one may be much lower, and may be the one in which it lands on another face.", "In RPBE the reactant lies above the free molecule at this structure, so that method's rates here mean little."], "run_times": ["a search for a fragment's poses with the learned potential PET-MAD (89 atoms): 188 s on 16 vCPUs (AMD EPYC).", "a search for a step's saddles with the learned potential PET-MAD (89 atoms): 1,294 s on 16 vCPUs (AMD EPYC).", "rev-vdW-DF2 search for a saddle and its ends in our DFT code, with the learned potential PET-MAD choosing the steps, 2 runs (89 atoms): 349 to 521 s each on 16 vCPUs (AMD EPYC).", "rev-vdW-DF2 relaxation of a slab in our DFT code (84 atoms): 26 s on 16 vCPUs (AMD EPYC).", "rev-vdW-DF2 single point on a slab in our DFT code, with a search for lower electronic states, 3 runs (84 to 89 atoms): 15 to 298 s each on 16 vCPUs (AMD EPYC).", "r²SCAN+rVV10 single point on a slab in our DFT code, with a search for lower electronic states, 2 runs (84 to 89 atoms): 90 to 114 s each on 16 vCPUs (AMD EPYC).", "optB88-vdW single point on a slab in our DFT code, with a search for lower electronic states, 2 runs (84 to 89 atoms): 30 to 36 s each on 16 vCPUs (AMD EPYC).", "RPBE single point on a slab in our DFT code, with a search for lower electronic states, 2 runs (84 to 89 atoms): 27 to 39 s each on 16 vCPUs (AMD EPYC, Intel Xeon).", "searches for saddles and their ends with a learned potential, and not DFT (89 atoms): 12 s on one shared H100.", "rev-vdW-DF2 force constants of an adsorbate by finite differences in our DFT code (89 atoms): 323 s on 16 vCPUs (AMD EPYC)."]}